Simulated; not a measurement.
{"formula": "Mn2Ge", "space_group": "P6_3/mmc", "property": "electric field gradients and quadrupole couplings", "method": {"name": "r²SCAN", "program": "dft", "known_error": "In our tests on 74 crystals, none a known magnet or with a U, 83 quadrupole couplings lay typically 10% from the measured ones, but small ones can be far off, and in four salts with nearly degenerate d orbitals Fe's Mössbauer splittings were mostly 1.6 to 3 times too large."}, "notes": ["The gradients are for atoms at rest. Vzz is the tensor's principal value of largest size. A coupling is the size of eQVzz/h, for the isotope's tabulated quadrupole moment Q (Stone, IAEA, INDC(NDS)-0833, 2021). A site's number counts its element's sites in the structure's order.", "The remaining notes are on the crystal's structure and ground state.", "A real form can lie above another if it is made at high pressure or temperature. DFT can also misrank two forms, as r²SCAN puts rutile above anatase, and hcp Co above bcc.", "A non-collinear magnetic order, of which none was calculated, may be lower.", "r²SCAN can give a metal moments that are too large, or that the real one lacks, and can choose the wrong order.", "r²SCAN's large moments on Mn made several metals' volumes over 5% too large in our tests."], "caution": "Some of these results are doubtful; see the notes after them.", "structure": {"cell": {"a": 4.325, "c": 5.344}, "sites": [["Mn", "2a", 0, 0, 0], ["Mn", "2c", "1/3", "2/3", 0.25], ["Ge", "2d", "1/3", "2/3", 0.75]], "relaxed_in": "r²SCAN", "starting_structure": "a calculated one from the Materials Project"}, "values": {"sites": {"Mn1": {"Vzz_1e21_V_per_m2": -1.5, "asymmetry": 0.1, "Vzz_axis": "towards a neighbouring Mn", "isotope": "55Mn", "quadrupole_coupling_size_MHz": 12.0, "highest_NQR_line_MHz": 3.59}, "Mn2": {"Vzz_1e21_V_per_m2": 4.06, "asymmetry": 0.63, "Vzz_axis": "along c (towards a neighbouring Ge)", "isotope": "55Mn", "quadrupole_coupling_size_MHz": 32.4, "highest_NQR_line_MHz": 9.12}, "Ge": {"Vzz_1e21_V_per_m2": -3.73, "asymmetry": 0.91, "isotope": "73Ge", "quadrupole_coupling_size_MHz": 17.7, "highest_NQR_line_MHz": 2.74}}}, "ground_state": {"method": "r²SCAN", "program": "dft", "energy_above_hull_meV_per_atom": 29, "magnetic_order": "antiferromagnetic"}, "notes_on_the_results": {"notes": ["By Löwdin's projections, Mn1's d orbitals hold 5.68 electrons, and dxy + dx²−y² − (dxz + dyz)/2 − dz² is −0.04, with z along the axis of Vzz; Mn2's d orbitals hold 5.76 electrons, and dxy + dx²−y² − (dxz + dyz)/2 − dz² is +0.12, with z along the axis of Vzz. These counts move charge from anions to cations, so they compare only between sites with like neighbours, and to about 0.03 electron. A positive imbalance makes Vzz more positive, but uneven p orbitals, which aren't counted, often outweigh it.", "At Ge, a coarser mesh of k-points may change the gradient by up to a quarter, or by 0.04 × 10²¹ V/m² where it is small.", "The gradients are those of the magnetic state, whose order, uneven filling of the orbitals or slight distortion can give a site a gradient or an asymmetry that the structure's symmetry forbids. Where it makes a site's atoms differ, the largest is given. Vzz runs from +3.50 to +4.06 at Mn2 and from −3.73 to +3.50 at Ge. An NQR line leaves out the hyperfine field of that order, which would split it.", "Where the asymmetry is near 1, Vzz's sign and axis say little.", "The remaining notes are on the crystal's structure and ground state.", "Another structure of this formula, one built by analogy with a form of Ni₂Ge, in space group Pnma, lies 15 meV per atom below the crystal.", "In its magnetic order, a distortion strains the crystal by up to 0.7% and shifts atoms by up to 0.04 Å, which is averaged out in the structure that is given."]}, "run_times": {"this_property": ["r²SCAN single point with electric field gradients, 2 runs (12 atoms, spin-polarised): 28 s (504 k-points) and 67 s (1,056 k-points) on 16 vCPUs (AMD EPYC).", "r²SCAN single point (12 atoms, 504 k-points, spin-polarised): 34 s on 16 vCPUs (AMD EPYC).", "Together these used 34 vCPU-minutes."]}}